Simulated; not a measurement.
{"material": "Mg₂La on Si(111)", "family": "metallic compounds on silicon and germanium", "design": {"semiconductor": "Si", "face": "(111)", "contact": "Mg2La"}, "name": "Mg₂La on Si(111)", "semiconductor": "Si", "semiconductor_face": "(111)", "contact": "Mg2La", "contact_structure": "relaxed from COD 2206344", "contact_space_group": "Fd-3m", "spin": "none, so any magnetic order is left out", "terminating_element": null, "segregated_element": null, "method": "Periodic cells of alternating semiconductor and contact, each with two interfaces and its own orientation of the contact, which takes the strain. The learned potential PET-MAD chose each cell's endings and arrangement. Our DFT code then relaxed all but the semiconductor's middle in r²SCAN (PAW, 480 eV). That build's own runs of the bulk crystals set its energies and levels against tables of the crystals' lattices, energies of formation and HSE06 band edges. Those tables and the comparison with measurements were made beforehand, with older builds of our DFT code. The potential searched each cell twice, on slabs with 6 and with 12 Å of the contact, and the first structure was kept unless the second was over 0.02 J/m² lower by that potential. A barrier joins r²SCAN's Fermi level to the bulk's HSE06 band edges through the electrostatic potential in that middle, with spin–orbit coupling in the valence edge. It and the interface energy are means of the cell's two interfaces. The interface energy is against the bulk semiconductor and the strained contact, whose strain energy is the learned potential's, at the chemical potentials given, which are in the middle of any range that is left free, and against the pure element for any added atoms. That with no reservoir has each cell at the potentials that favour it least, of those that the two crystals allow. A relaxation has settled once its forces are under 0.12 eV/Å and the next step promises under 0.03 eV, or once they are under 0.35 eV/Å and two steps have gained under 0.03 eV.", "check_against_measurements": {"summary": "This method failed its comparison with measurements on such contacts. Against published barriers of 12 compound contacts on Si and Ge, half of them sputtered nitrides and most with one reading, it was 0.30 eV off (root mean square). The difference between two contacts was 0.36 eV off, which is worse than the 0.26 eV of predicting none, and had the right sign in only 7 of 18 pairs that differ by 0.2 eV or more. Three of the nitrides, including the worst miss, had an amorphous layer at the interface, which the calculation lacks, but it fails without them too. SiGe and interface energies are unchecked. So these values are this method's, and aren't known to be a real contact's.", "properties": {}}, "notes": ["every interface is clean and at 0 K; the search lets the outer 3 to 4 Å of each crystal mix, which for a reactive metal can take up most or all of the contact, as that may be only 11 Å thick", "the search is short and can miss the lowest arrangement, and the barriers have no image lowering or band bending", "the k-mesh is shifted to leave out the zone's centre, so states at a band's very edge aren't sampled; a negative barrier means that the Fermi level lies in the band, and its size is rough", "VASP supplied the band edges' small steps from the k-mesh to the true extrema, and the spin–orbit shift"], "caution": "Some of these results are doubtful; see the notes after them.", "electron_barrier_eV": 0.36, "hole_barrier_eV": 0.76, "hse06_band_gap_eV": 1.12, "interface_energy_J_per_m2": -0.24, "interface_energy_with_no_reservoir_J_per_m2": -0.11, "values_are": "means over the cells", "cells_without_a_result": 0, "barrier_standard_error_eV": 0.1, "barrier_standard_error_is": "from the 0.14 eV by which such a contact's cells usually scatter", "chemical_potentials_against_the_elements_eV": {"Si": 0.0, "Mg": -0.12, "La": -0.23}, "cells": [{"contact_face": "(111)", "contact_strains_percent": [-5.5, -5.5], "area_angstrom2": 89.7, "formula": "La19Mg27Si100", "electron_barrier_eV": 0.3, "hole_barrier_eV": 0.82, "interface_energy_J_per_m2": -0.13, "rough_electron_barriers_at_the_semiconductors_upper_and_lower_faces_from_the_field_in_its_middle_eV": [0.45, 0.16], "k_mesh": [4, 4, 1], "largest_force_eV_per_angstrom": 0.093, "relaxation_settled": true, "thickest_mixed_layer_angstrom": 3.5, "contact_atoms": 46, "contact_atoms_over_3.6_angstrom_from_the_semiconductors": 19, "structure_from_the_learned_potential": {"lattice_angstrom": [[-1.923, 9.993, 0.0], [-7.693, -6.662, 0.0], [-3.189, -4.514, 36.456]], "species": ["Mg", "Mg", "Mg", "Mg", "Mg", "Mg", "Mg", "Mg", "Mg", "Mg", "La", "La", "Mg", "Si", "Si", "Mg", "La", "La", "Si", "Si", "Si", "La", "La", "La", "Si", "Si", "Si", "Si", "Si", "Si", "Si", "Si", "Si", "Si", "Si", "Si", "Si", "Si", "Si", "Si", "Si", "Si", "Si", "Si", "Si", "Si", "Si", "Si", "Si", "Si", "Si", "Si", "Si", "Si", "Si", "Si", "Si", "Si", "Si", "Si", "Si", "Si", "Si", "Si", "Si", "Si", "Si", "Si", "Si", "Si", "Si", "Si", "Si", "Si", "Si", "Si", "Si", "Si", "Si", "Si", "Si", "Si", "Si", "Si", "Si", "Si", "Si", "Si", "Si", "Si", "Si", "Si", "Si", "Si", "Si", "Si", "Si", "Si", "Si", "Si", "Si", "Si", "Si", "Si", "Si", "Si", "Si", "Si", "Si", "Si", "Si", "La", "Si", "Si", "Si", "La", "Si", "Si", "Si", "Si", "La", "Mg", "Mg", "Mg", "La", "La", "La", "Si", "Mg", "Mg", "Mg", "Mg", "Mg", "Mg", "Mg", "Mg", "Mg", "La", "La", "La", "Mg", "Mg", "Mg", "La", "La", "La"], "cartesian_positions_angstrom": [[-3.453, 8.172, -15.204], [-8.295, 2.16, -15.183], [-0.634, 1.023, -15.059], [-4.504, -2.368, -15.029], [-5.454, 2.698, -14.984], [-6.421, -0.107, -15.004], [-7.4, -2.848, -14.979], [-2.576, 3.255, -14.831], [-4.413, 5.441, -14.78], [-1.481, 6.132, -13.614], [-3.515, 0.282, -13.317], [-7.407, 4.934, -13.114], [-2.097, 9.165, -12.691], [-4.035, 7.201, -12.62], [-4.494, 3.54, -12.574], [-6.188, -1.601, -12.179], [-1.931, 2.24, -11.474], [-6.635, 1.774, -11.142], [-4.294, 0.042, -10.609], [-6.963, -6.009, -10.576], [-6.778, -3.603, -10.54], [-5.736, 5.56, -10.308], [-1.785, 5.512, -10.219], [-1.759, -1.208, -9.981], [-7.559, 0.038, -8.395], [-5.754, 3.27, -8.369], [-1.922, 3.249, -8.372], [-3.9, 0.025, -8.28], [-5.901, -3.339, -8.272], [-9.425, 3.417, -8.246], [-3.82, 6.574, -8.101], [-3.883, -2.235, -7.513], [-1.869, 1.079, -7.5], [-1.813, 7.761, -7.489], [-3.832, 4.324, -7.463], [-7.763, -2.179, -7.472], [-5.757, 1.136, -7.422], [-7.55, 4.475, -7.411], [-7.693, -2.221, -5.104], [-1.923, 7.773, -5.104], [-5.77, 1.11, -5.104], [-7.693, 4.442, -5.104], [-1.923, 1.11, -5.104], [-3.846, 4.442, -5.104], [-3.846, -2.221, -5.104], [-5.77, -1.11, -4.318], [-7.693, 2.221, -4.318], [-3.846, 2.221, -4.318], [-5.77, 5.552, -4.318], [-7.693, -4.442, -4.318], [-1.923, 5.552, -4.318], [-1.923, -1.11, -4.318], [-5.77, -1.11, -1.963], [-7.693, 2.221, -1.963], [-3.846, 2.221, -1.963], [-5.77, 5.552, -1.963], [-7.693, -4.442, -1.963], [-1.923, 5.552, -1.963], [-1.923, -1.11, -1.963], [-3.846, -0.0, -1.178], [-5.77, 3.331, -1.178], [-1.923, 3.331, -1.178], [-3.846, 6.662, -1.178], [-5.77, -3.331, -1.178], [-7.693, -0.0, -1.178], [-1.923, 9.993, -1.178], [-3.846, -0.0, 1.178], [-5.77, 3.331, 1.178], [-1.923, 3.331, 1.178], [-3.846, 6.662, 1.178], [-5.77, -3.331, 1.178], [-7.693, -0.0, 1.178], [-1.923, 9.993, 1.178], [-1.923, 1.11, 1.963], [-3.846, 4.442, 1.963], [-7.693, -2.221, 1.963], [-1.923, 7.773, 1.963], [-3.846, -2.221, 1.963], [-5.77, 1.11, 1.963], [-7.693, 4.442, 1.963], [-1.923, 1.11, 4.318], [-3.846, 4.442, 4.318], [-7.693, -2.221, 4.318], [-1.923, 7.773, 4.318], [-3.846, -2.221, 4.318], [-5.77, 1.11, 4.318], [-7.693, 4.442, 4.318], [-7.693, -4.442, 5.104], [-1.923, 5.552, 5.104], [-5.77, -1.11, 5.104], [-7.693, 2.221, 5.104], [-1.923, -1.11, 5.104], [-3.846, 2.221, 5.104], [-5.77, 5.552, 5.104], [-1.928, 5.523, 7.411], [-7.755, -4.395, 7.43], [-5.837, -1.08, 7.434], [-1.89, -1.116, 7.45], [-5.735, 5.55, 7.459], [-3.866, 2.241, 7.496], [-7.737, 2.226, 7.613], [-5.785, -3.323, 8.08], [-3.857, -0.084, 8.188], [-3.773, 6.669, 8.248], [-1.922, 3.369, 8.35], [-0.094, 0.128, 8.376], [-5.793, 3.379, 8.428], [-7.759, -0.099, 8.423], [-5.238, -3.312, 10.303], [-3.997, -0.988, 10.344], [-2.91, 6.768, 10.475], [-3.637, 2.351, 10.595], [-0.722, 0.91, 10.637], [-8.268, -0.812, 10.749], [-6.041, 4.688, 10.852], [-7.908, 2.225, 10.79], [-1.744, -1.138, 11.412], [-5.75, 0.086, 11.557], [-6.355, -4.744, 11.902], [-3.99, 5.23, 11.894], [-4.224, -2.293, 12.965], [-2.82, 7.114, 13.466], [-2.378, 3.758, 13.538], [-4.63, 1.317, 13.661], [-1.035, 0.583, 13.795], [-7.371, -0.748, 13.957], [-5.906, 4.471, 14.044], [-6.727, -3.816, 14.047], [-9.263, 1.51, 16.13], [-4.44, 7.587, 16.129], [-2.542, 5.407, 16.17], [-4.438, -0.225, 16.188], [-3.51, 2.566, 16.192], [-8.324, -3.455, 16.247], [-6.394, 1.947, 16.248], [-5.422, -2.96, 16.28], [-8.364, 4.299, 16.35], [-7.346, -0.709, 18.348], [-1.591, 0.373, 18.229], [-5.423, 4.804, 18.182], [-4.128, -1.848, 18.835], [-7.983, 2.573, 18.848], [-2.237, 3.716, 18.795], [-2.848, 7.088, 19.386], [-4.75, 1.425, 19.341], [-6.741, -4.028, 19.445]]}, "structure_relaxed_in_r2scan": {"lattice_angstrom": [[-1.923, 9.993, 0.0], [-7.693, -6.662, 0.0], [-3.286, -4.544, 36.479]], "species": ["Mg", "Mg", "Mg", "Mg", "Mg", "Mg", "Mg", "Mg", "Mg", "Mg", "La", "La", "Mg", "Si", "Si", "Mg", "La", "La", "Si", "Si", "Si", "La", "La", "La", "Si", "Si", "Si", "Si", "Si", "Si", "Si", "Si", "Si", "Si", "Si", "Si", "Si", "Si", "Si", "Si", "Si", "Si", "Si", "Si", "Si", "Si", "Si", "Si", "Si", "Si", "Si", "Si", "Si", "Si", "Si", "Si", "Si", "Si", "Si", "Si", "Si", "Si", "Si", "Si", "Si", "Si", "Si", "Si", "Si", "Si", "Si", "Si", "Si", "Si", "Si", "Si", "Si", "Si", "Si", "Si", "Si", "Si", "Si", "Si", "Si", "Si", "Si", "Si", "Si", "Si", "Si", "Si", "Si", "Si", "Si", "Si", "Si", "Si", "Si", "Si", "Si", "Si", "Si", "Si", "Si", "Si", "Si", "Si", "Si", "Si", "Si", "La", "Si", "Si", "Si", "La", "Si", "Si", "Si", "Si", "La", "Mg", "Mg", "Mg", "La", "La", "La", "Si", "Mg", "Mg", "Mg", "Mg", "Mg", "Mg", "Mg", "Mg", "Mg", "La", "La", "La", "Mg", "Mg", "Mg", "La", "La", "La"], "cartesian_positions_angstrom": [[-3.404, 8.196, -15.231], [-8.234, 2.199, -15.173], [-0.574, 1.062, -15.093], [-4.437, -2.371, -15.036], [-5.39, 2.711, -14.975], [-6.38, -0.078, -14.994], [-7.357, -2.802, -14.962], [-2.494, 3.296, -14.772], [-4.346, 5.46, -14.826], [-1.447, 6.232, -13.644], [-3.473, 0.284, -13.335], [-7.35, 4.977, -13.152], [-2.098, 9.144, -12.725], [-4.17, 7.227, -12.696], [-4.39, 3.622, -12.603], [-6.078, -1.633, -12.156], [-2.022, 2.218, -11.264], [-6.665, 1.783, -11.289], [-4.349, 0.082, -10.591], [-6.98, -6.056, -10.597], [-6.773, -3.645, -10.511], [-5.682, 5.53, -10.396], [-1.811, 5.516, -10.316], [-1.816, -1.256, -10.044], [-7.574, 0.035, -8.429], [-5.752, 3.249, -8.416], [-1.91, 3.298, -8.314], [-3.904, 0.022, -8.273], [-5.883, -3.355, -8.273], [-9.46, 3.412, -8.266], [-3.804, 6.543, -8.132], [-3.866, -2.253, -7.506], [-1.884, 1.098, -7.497], [-1.819, 7.754, -7.494], [-3.851, 4.299, -7.443], [-7.731, -2.168, -7.46], [-5.772, 1.13, -7.429], [-7.559, 4.439, -7.42], [-7.693, -2.221, -5.104], [-1.923, 7.773, -5.104], [-5.77, 1.11, -5.104], [-7.693, 4.442, -5.104], [-1.923, 1.11, -5.104], [-3.846, 4.442, -5.104], [-3.846, -2.221, -5.104], [-5.77, -1.11, -4.318], [-7.693, 2.221, -4.318], [-3.846, 2.221, -4.318], [-5.77, 5.552, -4.318], [-7.693, -4.442, -4.318], [-1.923, 5.552, -4.318], [-1.923, -1.11, -4.318], [-5.77, -1.11, -1.963], [-7.693, 2.221, -1.963], [-3.846, 2.221, -1.963], [-5.77, 5.552, -1.963], [-7.693, -4.442, -1.963], [-1.923, 5.552, -1.963], [-1.923, -1.11, -1.963], [-3.846, 0.0, -1.178], [-5.77, 3.331, -1.178], [-1.923, 3.331, -1.178], [-3.846, 6.662, -1.178], [-5.77, -3.331, -1.178], [-7.693, 0.0, -1.178], [-1.923, 9.993, -1.178], [-3.846, 0.0, 1.178], [-5.77, 3.331, 1.178], [-1.923, 3.331, 1.178], [-3.846, 6.662, 1.178], [-5.77, -3.331, 1.178], [-7.693, 0.0, 1.178], [-1.923, 9.993, 1.178], [-1.923, 1.11, 1.963], [-3.846, 4.442, 1.963], [-7.693, -2.221, 1.963], [-1.923, 7.773, 1.963], [-3.846, -2.221, 1.963], [-5.77, 1.11, 1.963], [-7.693, 4.442, 1.963], [-1.923, 1.11, 4.318], [-3.846, 4.442, 4.318], [-7.693, -2.221, 4.318], [-1.923, 7.773, 4.318], [-3.846, -2.221, 4.318], [-5.77, 1.11, 4.318], [-7.693, 4.442, 4.318], [-7.693, -4.442, 5.104], [-1.923, 5.552, 5.104], [-5.77, -1.11, 5.104], [-7.693, 2.221, 5.104], [-1.923, -1.11, 5.104], [-3.846, 2.221, 5.104], [-5.77, 5.552, 5.104], [-1.931, 5.521, 7.423], [-7.74, -4.391, 7.421], [-5.823, -1.072, 7.453], [-1.881, -1.106, 7.45], [-5.743, 5.566, 7.454], [-3.835, 2.257, 7.468], [-7.722, 2.21, 7.593], [-5.783, -3.32, 8.105], [-3.839, -0.054, 8.178], [-3.786, 6.671, 8.249], [-1.898, 3.36, 8.338], [-0.089, 0.142, 8.364], [-5.774, 3.389, 8.373], [-7.753, -0.112, 8.438], [-5.28, -3.484, 10.347], [-3.925, -0.865, 10.37], [-2.904, 6.74, 10.462], [-3.638, 2.404, 10.587], [-0.795, 0.947, 10.601], [-8.291, -0.785, 10.773], [-6.001, 4.532, 10.749], [-7.944, 2.221, 10.74], [-1.691, -1.148, 11.379], [-5.696, 0.158, 11.549], [-6.473, -4.835, 11.902], [-4.035, 5.214, 11.868], [-4.242, -2.285, 12.864], [-2.824, 7.074, 13.426], [-2.393, 3.776, 13.536], [-4.519, 1.256, 13.68], [-1.024, 0.547, 13.778], [-7.356, -0.741, 13.895], [-6.028, 4.314, 13.925], [-6.726, -3.831, 14.048], [-9.24, 1.522, 16.064], [-4.438, 7.622, 16.08], [-2.542, 5.415, 16.147], [-4.432, -0.23, 16.213], [-3.517, 2.584, 16.166], [-8.334, -3.46, 16.214], [-6.399, 1.934, 16.237], [-5.413, -2.965, 16.23], [-8.37, 4.305, 16.327], [-7.304, -0.754, 18.405], [-1.605, 0.391, 18.244], [-5.392, 4.854, 18.149], [-4.158, -1.841, 18.821], [-8.004, 2.555, 18.807], [-2.237, 3.732, 18.812], [-2.931, 7.074, 19.355], [-4.778, 1.436, 19.331], [-6.772, -4.074, 19.448]]}}, {"contact_face": "(111)", "contact_strains_percent": [-5.5, -5.5], "area_angstrom2": 89.7, "formula": "La20Mg27Si124", "electron_barrier_eV": 0.42, "hole_barrier_eV": 0.7, "interface_energy_J_per_m2": -0.35, "rough_electron_barriers_at_the_semiconductors_upper_and_lower_faces_from_the_field_in_its_middle_eV": [0.52, 0.32], "k_mesh": [4, 4, 1], "largest_force_eV_per_angstrom": 0.161, "relaxation_settled": false, "thickest_mixed_layer_angstrom": 3.9, "contact_atoms": 47, "contact_atoms_over_3.6_angstrom_from_the_semiconductors": 18, "structure_from_the_learned_potential": {"lattice_angstrom": [[-1.923, 9.993, 0.0], [-7.693, -6.662, 0.0], [-1.661, 1.898, 41.78]], "species": ["Mg", "Mg", "Mg", "Mg", "Mg", "Mg", "Mg", "Mg", "Mg", "Si", "La", "La", "La", "Mg", "Mg", "La", "Mg", "La", "Si", "Si", "Si", "La", "Si", "Si", "La", "La", "Si", "Si", "Si", "Si", "Si", "Si", "Si", "Si", "Si", "Si", "Si", "Si", "Si", "Si", "Si", "Si", "Si", "Si", "Si", "Si", "Si", "Si", "Si", "Si", "Si", "Si", "Si", "Si", "Si", "Si", "Si", "Si", "Si", "Si", "Si", "Si", "Si", "Si", "Si", "Si", "Si", "Si", "Si", "Si", "Si", "Si", "Si", "Si", "Si", "Si", "Si", "Si", "Si", "Si", "Si", "Si", "Si", "Si", "Si", "Si", "Si", "Si", "Si", "Si", "Si", "Si", "Si", "Si", "Si", "Si", "Si", "Si", "Si", "Si", "Si", "Si", "Si", "Si", "Si", "Si", "Si", "Si", "Si", "Si", "Si", "Si", "Si", "Si", "Si", "Si", "Si", "Si", "Si", "Si", "Si", "Si", "Si", "Si", "Si", "Si", "Si", "Si", "Si", "Si", "Si", "Si", "Si", "Si", "Si", "Si", "Si", "Si", "Si", "La", "La", "La", "La", "La", "Si", "Si", "Mg", "Si", "Mg", "Si", "Si", "Mg", "Mg", "La", "Mg", "Mg", "Mg", "Mg", "Mg", "La", "La", "La", "Mg", "Mg", "Mg", "Mg", "Mg", "Mg", "La", "La", "La"], "cartesian_positions_angstrom": [[-7.47, -4.295, -18.81], [-4.257, -3.681, -18.868], [-6.316, -1.672, -19.314], [-5.392, 1.06, -19.336], [-4.566, 3.873, -18.896], [-2.541, 1.551, -18.955], [-2.387, 9.371, -18.66], [-3.33, 6.698, -18.452], [-8.021, 0.544, -18.077], [-6.021, -3.112, -16.852], [-7.32, 3.721, -16.712], [-1.557, 4.266, -16.638], [-3.843, -0.998, -16.677], [-1.03, 1.002, -16.312], [-4.961, 5.845, -16.12], [-4.71, 1.985, -15.925], [-6.963, -0.41, -15.232], [-2.183, 7.728, -14.925], [-9.017, 3.786, -14.308], [-7.107, 2.441, -13.894], [-1.261, 4.848, -13.807], [-5.958, -3.422, -13.764], [-2.95, -1.992, -13.785], [-4.78, -0.508, -13.725], [-4.277, 4.475, -13.239], [-2.021, 1.169, -13.193], [-1.776, 5.508, -11.527], [-7.634, 2.259, -11.561], [-5.709, -0.988, -11.518], [-1.992, -1.287, -11.52], [-7.668, -4.408, -11.359], [-3.933, 2.253, -11.244], [-5.924, 5.628, -11.278], [-1.934, 9.951, -10.755], [-7.644, 0.069, -10.686], [-3.816, 6.548, -10.64], [-1.925, 3.342, -10.556], [-3.795, -0.015, -10.561], [-5.836, -3.185, -10.531], [-5.856, 3.382, -10.505], [-1.938, 9.962, -8.341], [-7.672, 0.017, -8.298], [-3.802, 6.624, -8.268], [-1.92, 3.33, -8.21], [-3.809, -0.006, -8.218], [-5.777, -3.286, -8.194], [-5.789, 3.337, -8.179], [-7.733, 4.447, -7.477], [-1.901, 7.77, -7.477], [-1.892, 1.103, -7.464], [-3.804, -2.232, -7.465], [-5.755, 1.101, -7.459], [-7.704, -2.188, -7.452], [-3.845, 4.427, -7.446], [-7.693, -2.221, -5.104], [-1.923, 7.773, -5.104], [-5.77, 1.11, -5.104], [-7.693, 4.442, -5.104], [-1.923, 1.11, -5.104], [-3.846, 4.442, -5.104], [-3.846, -2.221, -5.104], [-5.77, -1.11, -4.318], [-7.693, 2.221, -4.318], [-3.846, 2.221, -4.318], [-5.77, 5.552, -4.318], [-7.693, -4.442, -4.318], [-1.923, 5.552, -4.318], [-1.923, -1.11, -4.318], [-5.77, -1.11, -1.963], [-7.693, 2.221, -1.963], [-3.846, 2.221, -1.963], [-5.77, 5.552, -1.963], [-7.693, -4.442, -1.963], [-1.923, 5.552, -1.963], [-1.923, -1.11, -1.963], [-3.846, 0.0, -1.178], [-5.77, 3.331, -1.178], [-1.923, 3.331, -1.178], [-3.846, 6.662, -1.178], [-5.77, -3.331, -1.178], [-7.693, 0.0, -1.178], [-1.923, 9.993, -1.178], [-3.846, 0.0, 1.178], [-5.77, 3.331, 1.178], [-1.923, 3.331, 1.178], [-3.846, 6.662, 1.178], [-5.77, -3.331, 1.178], [-7.693, 0.0, 1.178], [-1.923, 9.993, 1.178], [-1.923, 1.11, 1.963], [-3.846, 4.442, 1.963], [-7.693, -2.221, 1.963], [-1.923, 7.773, 1.963], [-3.846, -2.221, 1.963], [-5.77, 1.11, 1.963], [-7.693, 4.442, 1.963], [-1.923, 1.11, 4.318], [-3.846, 4.442, 4.318], [-7.693, -2.221, 4.318], [-1.923, 7.773, 4.318], [-3.846, -2.221, 4.318], [-5.77, 1.11, 4.318], [-7.693, 4.442, 4.318], [-7.693, -4.442, 5.104], [-1.923, 5.552, 5.104], [-5.77, -1.11, 5.104], [-7.693, 2.221, 5.104], [-1.923, -1.11, 5.104], [-3.846, 2.221, 5.104], [-5.77, 5.552, 5.104], [-1.908, 5.553, 7.452], [-7.69, -4.452, 7.455], [-1.937, -1.099, 7.459], [-5.781, 5.55, 7.464], [-7.728, 2.211, 7.465], [-3.87, 2.196, 7.473], [-5.756, -1.102, 7.474], [-3.839, 6.664, 8.177], [-1.93, 3.321, 8.193], [-5.802, 3.317, 8.232], [-5.786, -3.322, 8.245], [-0.023, 0.001, 8.264], [-7.679, -0.001, 8.286], [-3.846, -0.011, 8.336], [-3.77, 6.663, 10.489], [-1.931, 3.353, 10.52], [-5.82, 3.316, 10.575], [-5.783, -3.321, 10.61], [-7.696, -6.649, 10.63], [-7.663, 0.017, 10.658], [-3.836, 0.024, 10.748], [-3.767, -2.295, 11.335], [-3.902, 4.471, 11.301], [-7.718, 4.469, 11.444], [-1.937, 7.784, 11.463], [-1.894, 1.171, 11.471], [-7.703, -2.251, 11.506], [-5.749, 1.162, 11.624], [-5.588, 6.793, 13.521], [-2.23, 3.459, 13.574], [-7.825, -0.028, 13.76], [-1.679, -0.832, 13.873], [-5.819, 3.736, 13.742], [-6.588, -4.046, 14.242], [-3.482, 6.085, 14.581], [-4.959, -1.532, 14.555], [-4.541, 0.952, 14.555], [-8.502, 2.849, 15.163], [-5.585, 6.811, 16.26], [-6.829, 1.524, 16.119], [-2.369, 1.828, 16.063], [-0.888, 4.1, 16.642], [-3.749, 4.409, 16.736], [-2.093, 7.239, 17.094], [-6.012, -0.953, 17.024], [-0.148, 0.628, 17.194], [-6.739, 4.114, 17.017], [-2.915, -0.494, 17.384], [-4.716, 1.849, 17.582], [-7.612, 1.35, 19.154], [-3.663, -2.831, 19.63], [-2.047, 2.22, 19.355], [-1.498, 5.163, 19.874], [-4.671, 3.911, 19.771], [-0.923, -0.65, 20.122], [-6.443, -3.67, 18.142], [-5.515, -5.81, 19.859], [-6.525, -1.545, 20.114], [-3.452, 6.526, 21.429], [-7.411, -4.381, 21.318], [-4.271, 0.565, 20.689]]}, "structure_relaxed_in_r2scan": {"lattice_angstrom": [[-1.923, 9.993, 0.0], [-7.693, -6.662, 0.0], [-1.0, 0.598, 42.715]], "species": ["Mg", "Mg", "Mg", "Mg", "Mg", "Mg", "Mg", "Mg", "Mg", "Si", "La", "La", "La", "Mg", "Mg", "La", "Mg", "La", "Si", "Si", "Si", "La", "Si", "Si", "La", "La", "Si", "Si", "Si", "Si", "Si", "Si", "Si", "Si", "Si", "Si", "Si", "Si", "Si", "Si", "Si", "Si", "Si", "Si", "Si", "Si", "Si", "Si", "Si", "Si", "Si", "Si", "Si", "Si", "Si", "Si", "Si", "Si", "Si", "Si", "Si", "Si", "Si", "Si", "Si", "Si", "Si", "Si", "Si", "Si", "Si", "Si", "Si", "Si", "Si", "Si", "Si", "Si", "Si", "Si", "Si", "Si", "Si", "Si", "Si", "Si", "Si", "Si", "Si", "Si", "Si", "Si", "Si", "Si", "Si", "Si", "Si", "Si", "Si", "Si", "Si", "Si", "Si", "Si", "Si", "Si", "Si", "Si", "Si", "Si", "Si", "Si", "Si", "Si", "Si", "Si", "Si", "Si", "Si", "Si", "Si", "Si", "Si", "Si", "Si", "Si", "Si", "Si", "Si", "Si", "Si", "Si", "Si", "Si", "Si", "Si", "Si", "Si", "Si", "La", "La", "La", "La", "La", "Si", "Si", "Mg", "Si", "Mg", "Si", "Si", "Mg", "Mg", "La", "Mg", "Mg", "Mg", "Mg", "Mg", "La", "La", "La", "Mg", "Mg", "Mg", "Mg", "Mg", "Mg", "La", "La", "La"], "cartesian_positions_angstrom": [[-7.429, -4.546, -19.204], [-3.76, -3.567, -19.359], [-6.326, -1.876, -19.302], [-5.179, 0.721, -19.381], [-4.398, 3.742, -18.802], [-2.482, 1.5, -19.172], [-2.825, 8.987, -19.626], [-2.863, 7.138, -17.321], [-7.716, 0.296, -17.954], [-5.76, -3.577, -17.226], [-7.678, 3.451, -16.987], [-1.221, 3.946, -16.622], [-4.114, -1.271, -16.537], [-1.279, 0.316, -16.595], [-5.058, 5.428, -16.47], [-4.774, 1.777, -16.109], [-7.166, -0.301, -15.0], [-2.216, 7.688, -13.927], [-9.129, 3.819, -14.517], [-7.15, 2.569, -13.954], [-1.311, 4.642, -13.766], [-5.948, -3.497, -13.782], [-3.092, -1.9, -13.685], [-4.882, -0.427, -13.669], [-4.409, 4.332, -13.367], [-2.089, 1.231, -13.36], [-1.835, 5.421, -11.509], [-7.673, 2.277, -11.583], [-5.772, -0.999, -11.505], [-2.051, -1.206, -11.446], [-7.732, -4.404, -11.407], [-3.954, 2.252, -11.288], [-5.941, 5.624, -11.35], [-1.953, 9.984, -10.735], [-7.712, 0.059, -10.707], [-3.869, 6.575, -10.671], [-1.962, 3.293, -10.504], [-3.88, 0.006, -10.533], [-5.878, -3.227, -10.549], [-5.88, 3.381, -10.522], [-1.931, 9.971, -8.329], [-7.698, 0.027, -8.309], [-3.813, 6.633, -8.285], [-1.922, 3.335, -8.178], [-3.831, 0.006, -8.197], [-5.785, -3.288, -8.209], [-5.794, 3.34, -8.194], [-7.728, 4.452, -7.473], [-1.916, 7.776, -7.477], [-1.895, 1.102, -7.458], [-3.817, -2.231, -7.47], [-5.78, 1.107, -7.459], [-7.702, -2.177, -7.451], [-3.854, 4.439, -7.446], [-7.693, -2.221, -5.104], [-1.923, 7.773, -5.104], [-5.77, 1.11, -5.104], [-7.693, 4.442, -5.104], [-1.923, 1.11, -5.104], [-3.846, 4.442, -5.104], [-3.846, -2.221, -5.104], [-5.77, -1.11, -4.318], [-7.693, 2.221, -4.318], [-3.846, 2.221, -4.318], [-5.77, 5.552, -4.318], [-7.693, -4.442, -4.318], [-1.923, 5.552, -4.318], [-1.923, -1.11, -4.318], [-5.77, -1.11, -1.963], [-7.693, 2.221, -1.963], [-3.846, 2.221, -1.963], [-5.77, 5.552, -1.963], [-7.693, -4.442, -1.963], [-1.923, 5.552, -1.963], [-1.923, -1.11, -1.963], [-3.846, 0.0, -1.178], [-5.77, 3.331, -1.178], [-1.923, 3.331, -1.178], [-3.846, 6.662, -1.178], [-5.77, -3.331, -1.178], [-7.693, 0.0, -1.178], [-1.923, 9.993, -1.178], [-3.846, 0.0, 1.178], [-5.77, 3.331, 1.178], [-1.923, 3.331, 1.178], [-3.846, 6.662, 1.178], [-5.77, -3.331, 1.178], [-7.693, 0.0, 1.178], [-1.923, 9.993, 1.178], [-1.923, 1.11, 1.963], [-3.846, 4.442, 1.963], [-7.693, -2.221, 1.963], [-1.923, 7.773, 1.963], [-3.846, -2.221, 1.963], [-5.77, 1.11, 1.963], [-7.693, 4.442, 1.963], [-1.923, 1.11, 4.318], [-3.846, 4.442, 4.318], [-7.693, -2.221, 4.318], [-1.923, 7.773, 4.318], [-3.846, -2.221, 4.318], [-5.77, 1.11, 4.318], [-7.693, 4.442, 4.318], [-7.693, -4.442, 5.104], [-1.923, 5.552, 5.104], [-5.77, -1.11, 5.104], [-7.693, 2.221, 5.104], [-1.923, -1.11, 5.104], [-3.846, 2.221, 5.104], [-5.77, 5.552, 5.104], [-1.903, 5.586, 7.454], [-7.689, -4.426, 7.451], [-1.935, -1.075, 7.462], [-5.775, 5.58, 7.46], [-7.713, 2.245, 7.461], [-3.854, 2.221, 7.472], [-5.755, -1.07, 7.474], [-3.832, 6.689, 8.191], [-1.922, 3.359, 8.19], [-5.784, 3.35, 8.211], [-5.781, -3.289, 8.233], [-0.014, 0.028, 8.252], [-7.673, 0.036, 8.275], [-3.841, 0.016, 8.337], [-3.773, 6.704, 10.515], [-1.916, 3.414, 10.52], [-5.794, 3.369, 10.55], [-5.788, -3.265, 10.588], [-7.693, -6.59, 10.607], [-7.66, 0.115, 10.646], [-3.822, 0.094, 10.746], [-3.782, -2.238, 11.341], [-3.865, 4.503, 11.323], [-7.706, 4.517, 11.407], [-1.939, 7.857, 11.465], [-1.873, 1.254, 11.487], [-7.709, -2.149, 11.474], [-5.722, 1.231, 11.637], [-5.564, 6.901, 13.566], [-2.2, 3.578, 13.659], [-7.846, 0.102, 13.773], [-1.709, -0.76, 13.834], [-5.825, 3.811, 13.686], [-6.519, -3.855, 14.024], [-3.496, 6.194, 14.596], [-4.857, -1.422, 14.663], [-4.619, 1.069, 14.624], [-8.53, 3.019, 15.047], [-5.593, 6.924, 16.414], [-6.867, 1.709, 16.134], [-2.785, 2.131, 16.264], [-1.021, 4.196, 16.725], [-3.903, 4.562, 16.761], [-2.061, 7.537, 17.024], [-6.167, -0.804, 16.94], [-0.439, 1.053, 16.788], [-6.947, 4.294, 16.908], [-3.072, -0.385, 17.46], [-4.986, 2.065, 18.088], [-7.423, 0.512, 20.048], [-3.706, -4.051, 19.86], [-1.971, 1.868, 19.893], [-2.396, 5.117, 19.357], [-5.036, 2.972, 21.038], [-1.152, -1.485, 20.168], [-6.511, -3.434, 18.257], [-6.525, -6.256, 19.296], [-7.061, -2.922, 21.03], [-2.946, 5.913, 22.463], [-6.32, -6.279, 22.435], [-4.513, -0.525, 20.743]]}}], "notes_on_the_results": {"notes": ["the relaxation of cell 2 stopped before it had settled, so those values aren't a fully relaxed interface's", "in cell 2 part of the thin contact has sheared or left its crystal's sites, and the interface energy includes what that gained", "in all of its cells the two crystals have mixed, so the interface isn't abrupt: the barrier there is that of the mixed layer found, and not of the contact's own crystal and face, and the interface energy includes the heat of that reaction, as far as this thin cell and short search let it go", "the search could add or remove atoms at the chemical potentials given, as if from a reservoir, and the interface energy includes what that gained; had the two crystals been their only source, with pure elements left over, the same cells would give −0.11 J/m², or less if those elements reacted in turn"]}, "run_times": ["structure search with the learned potential PET-MAD, 2 runs (150 to 171 atoms): 904 to 966 s each on 16 vCPUs (AMD EPYC).", "r²SCAN relaxation in our DFT code (171 atoms): 611 s on 16 vCPUs (AMD EPYC).", "r²SCAN single point in our DFT code (171 atoms): 951 s on 16 vCPUs (AMD EPYC).", "structure search with the learned potential PET-MAD, 2 runs (146 to 175 atoms): 1,166 to 1,291 s each on 16 vCPUs (AMD EPYC).", "r²SCAN relaxation of a contact's cell in our DFT code (146 atoms): 330 s on 16 vCPUs (Intel Xeon).", "r²SCAN single point of a contact's cell in our DFT code (146 atoms): 220 s on 16 vCPUs (Intel Xeon).", "r²SCAN single point of the bulk semiconductor in our DFT code (2 atoms): 6 s on 16 vCPUs (AMD EPYC).", "r²SCAN single points of the bulk references in our DFT code (2 atoms): 4 s on 16 vCPUs (AMD EPYC).", "r²SCAN single points of the bulk references in our DFT code, 3 runs (1 to 6 atoms): 4 to 15 s each on 8 vCPUs (AMD EPYC, Intel Xeon)."]}